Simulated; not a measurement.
{"formula": "ZnRh3O6", "space_group": "Cmmm", "property": "Bader charges", "method": {"name": "r²SCAN, with Bader's analysis of the density", "program": "our DFT code", "known_error": "In our tests on over 100 crystals, our DFT code's and VASP's mean charges of an element differed by 0.01 e in the median, and by about 0.3 e at most, in perchlorates, where our DFT code's match a calculation with all the electrons."}, "notes": ["Sites are numbered by element in the order of the structure's list, and are given only where an element's atoms differ by 0.05 e or more.", "A Bader charge is not an oxidation state: in a salt it's usually smaller, and in an alloy it also counts how the atoms share the space.", "Our own script averages the atoms' charges, and gives any maximum of the density on a bond between two like atoms of a non-metal or metalloid to those atoms.", "Electrons between the atoms, as in an electride, count as an atom's unless the density has a maximum there.", "The remaining notes are on the crystal's structure and ground state.", "Without a U, r²SCAN can turn an insulating oxide or halide with moments into a metal.", "r²SCAN can give a metal moments that are too large, or that the real one lacks, and can choose the wrong order."], "caution": "The crystal's structure or ground state is in some doubt; see the notes after the results.", "values": {"mean_charges_e": {"Zn": 1.37, "Rh": 1.46, "O": -0.96}, "charges_of_unlike_sites_e": {"Rh1": 1.24, "Rh2": 1.56, "O1": -1.03, "O2": -0.92}, "mean_basin_volumes_Å3": {"Zn": 9.9, "Rh": 12.3, "O": 10.4}}, "structure": {"cell": {"a": 7.162, "b": 9.987, "c": 3.055}, "sites": [["Zn", "2a", 0, 0, 0], ["Rh", "2b", 0.5, 0, 0], ["Rh", "4f", 0.25, 0.25, 0.5], ["O", "4j", 0, 0.1445, 0.5], ["O", "8p", 0.1862, 0.3647, 0]], "relaxed_in": "r²SCAN", "starting_structure": "a calculated one from the Alexandria database"}, "ground_state": {"method": "r²SCAN", "program": "our DFT code", "energy_above_hull_meV_per_atom": 100, "magnetic_order": "ferromagnetic", "kind_of_order_is_decided_in_this_method": false}, "notes_on_the_results": {"notes": ["The remaining notes are on the crystal's structure and ground state.", "The magnetic order is undecided, since the lowest states are too close to rank with confidence."]}, "run_times": {"this_property": ["Our DFT code, r²SCAN single point with Bader charges (10 atoms, 784 k-points, spin-polarised): 71 s on 16 vCPUs (Intel Xeon)."]}}